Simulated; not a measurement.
{"formula": "MgSnSi2O6", "space_group": "C2/c", "property": "Mössbauer parameters", "of": {"nucleus": "119Sn"}, "method": {"name": "r²SCAN", "program": "dft", "known_error": "In our tests its isomer shifts missed 27 measured ones by 0.12 mm/s on average, and its splittings were typically a quarter off, and too large for tin(II)."}, "notes": ["The parameters are for atoms at rest. Velocities are for the γ ray of 23.87 keV. The splitting has the sign of eQVzz, for the excited level's tabulated quadrupole moment Q of −132 mb (Stone, IAEA, INDC(NDS)-0833, 2021).", "The isomer shift is against CaSnO₃ or SnO₂, from the density at the nucleus by a straight line that is fitted to the measured shifts of 27 sites. How well it ranks similar crystals hasn't been tested.", "Spin–orbit coupling is left out, which can move the gradients at and beside Sn. In our tests it moved some heavy elements' by next to nothing, and Bi's in Bi₂Se₃ by over half.", "The remaining notes are on the crystal's structure and ground state.", "The gap in r²SCAN is typically 20 to 30% too narrow, by our tests."], "caution": "The crystal's structure or ground state is in some doubt; see the notes after the results.", "values": {"sites": {"Sn": {"isomer_shift_mm_per_s": 3.19, "quadrupole_splitting_mm_per_s": 2.01, "Vzz_1e21_V_per_m2": -23.8, "asymmetry": 0.33, "Vzz_axis": "along b"}}}, "structure": {"cell": {"a": 10.694, "b": 9.626, "c": 5.437, "beta": 109.36}, "sites": [["Mg", "4e", 0, 0.2065, 0.25], ["Sn", "4e", 0, 0.6481, 0.25], ["Si", "8f", 0.2296, 0.0956, 0.7195], ["O", "8f", 0.0926, 0.1837, 0.6218], ["O", "8f", 0.1403, 0.3096, 0.1704], ["O", "8f", 0.2242, 0.011, 0.4519]], "relaxed_in": "r²SCAN", "starting_structure": "a calculated one from the Alexandria database"}, "ground_state": {"method": "r²SCAN", "program": "dft", "energy_above_hull_meV_per_atom": 93, "magnetic_order": "none"}, "notes_on_the_results": {"notes": ["By Löwdin's projections, Sn's valence shell holds 1.69 s and 1.38 p electrons, of which the p orbital along the axis of Vzz holds 0.64 electrons, and the two across it 0.37 each on average. These counts move charge from anions to cations, so they compare only between sites with like neighbours, and to about 0.03 electron. In our tests such counts followed large changes of a gradient, but not always those of about 10%. In a few test crystals an s electron was worth about +3.6 mm/s of shift, and a p electron −0.4.", "The remaining notes are on the crystal's structure and ground state.", "Another structure of this formula, one from the Materials Project in space group Pbca, lies 16 meV per atom below the crystal."]}, "run_times": {"this_property": ["r²SCAN single point with electric field gradients (20 atoms, 144 k-points): 5 s on 16 vCPUs (AMD EPYC).", "r²SCAN single point (20 atoms, 144 k-points): 10 s on 16 vCPUs (Intel Xeon).", "Together these used 4.0 vCPU-minutes."]}}